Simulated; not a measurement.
{"formula": "B8O", "space_group": "Cm", "property": "Bader charges", "method": {"name": "r²SCAN, with Bader's analysis of the density", "program": "our DFT code", "known_error": "In our tests on over 100 crystals, our DFT code's and VASP's mean charges of an element differed by 0.01 e in the median, and by about 0.3 e at most, in perchlorates, where our DFT code's match a calculation with all the electrons."}, "notes": ["Sites are numbered by element in the order of the structure's list, and are given only where an element's atoms differ by 0.05 e or more.", "A Bader charge is not an oxidation state: in a salt it's usually smaller, and in an alloy it also counts how the atoms share the space.", "Our own script averages the atoms' charges, and gives any maximum of the density on a bond between two like atoms of a non-metal or metalloid to those atoms.", "The remaining notes are on the crystal's structure and ground state.", "The gap in r²SCAN is typically 20 to 30% too narrow, by our tests."], "structure": {"cell": {"a": 8.77, "b": 5.301, "c": 9.117, "beta": 110.2}, "sites": [["B", "2a", 0, 0, 0], ["B", "2a", 0.0739, 0, 0.655], ["B", "2a", 0.2031, 0, 0.9864], ["B", "2a", 0.3724, 0, 0.1438], ["B", "2a", 0.4973, 0, 0.4758], ["B", "2a", 0.5792, 0, 0.1527], ["B", "2a", 0.7053, 0, 0.4829], ["B", "2a", 0.8664, 0, 0.6534], ["B", "4b", 0.0023, 0.2204, 0.2065], ["B", "4b", 0.0751, 0.2609, 0.9216], ["B", "4b", 0.0768, 0.2349, 0.4134], ["B", "4b", 0.2022, 0.1659, 0.8186], ["B", "4b", 0.2068, 0.3305, 0.3138], ["B", "4b", 0.3672, 0.3344, 0.8245], ["B", "4b", 0.3714, 0.1698, 0.3094], ["B", "4b", 0.4949, 0.2373, 0.7179], ["O", "2a", 0.1029, 0, 0.5047], ["O", "2a", 0.4654, 0, 0.6264], ["O", "2a", 0.6107, 0, 0.0067]], "relaxed_in": "r²SCAN", "starting_structure": "a calculated one from the Materials Project"}, "values": {"mean_charges_e": {"B": 0.21, "O": -1.67}, "charges_of_unlike_sites_e": {"B1": -0.09, "B2": 0.46, "B3": 0.12, "B4": 0.06, "B5": 0.44, "B6": 0.39, "B7": 0.11, "B8": 0.13, "B9": -0.04, "B10": 0.41, "B11": 0.45, "B12": 0.13, "B13": 0.12, "B14": 0.08, "B15": 0.1, "B16": 0.44}, "mean_basin_volumes_Å3": {"B": 6.9, "O": 11.2}}, "ground_state": {"method": "r²SCAN", "program": "our DFT code", "energy_above_hull_meV_per_atom": 20, "magnetic_order": "none"}, "run_times": {"this_property": ["Our DFT code, r²SCAN single point with Bader charges (27 atoms, 192 k-points): 22 s on 16 vCPUs (AMD EPYC)."]}}